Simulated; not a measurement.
{"formula": "CaZr(BO3)2", "space_group": "R-3", "property": "band gap under pressure", "method": {"name": "r²SCAN, from cells of slightly less and more volume with the shape and atoms relaxed, at 0 K", "program": "dft", "known_error": "In our tests of r²SCAN on nine mostly stiff crystals without moments, the gap's dE/d ln V was on average 1.0 eV from the measured one and its dE/dP 7 meV per GPa, though a soft crystal's error per GPa can be many times that."}, "notes": ["The remaining notes are on the crystal's structure and ground state.", "The gap in r²SCAN is typically 20 to 30% too narrow, by our tests."], "structure": {"cell": {"a": 4.938, "c": 16.123}, "sites": [["Ca", "3a", 0, 0, 0], ["Zr", "3b", 0, 0, 0.5], ["B", "6c", 0, 0, 0.2436], ["O", "18f", 0.0331, 0.2937, 0.2441]], "relaxed_in": "r²SCAN", "starting_structure": "a calculated one, made by putting other elements into a structure from the Materials Project or the Crystallography Open Database and relaxing it with the learned potential PET-OMat"}, "values": {"gap_slope_with_pressure_meV_per_GPa": 17.5, "gap_slope_with_log_volume_eV": -2.03, "least_direct_gap_slope_with_log_volume_eV": -2.03, "hydrostatic_bulk_modulus_GPa": 116}, "ground_state": {"method": "r²SCAN", "program": "dft", "energy_above_hull_meV_per_atom": 9, "band_gap_eV": 5.05, "magnetic_order": "none"}, "notes_on_the_results": {"notes": ["With 2% less and more volume (steps of 0.02 in ln V), and the shape and atoms relaxed, the pressure changes by +2.45 and −2.21 GPa, which is a bulk modulus of 116 GPa. Each 1% of volume changes a by 0.19% and c by 0.61%.", "The r²SCAN gap changes by +41 meV when squeezed and by −40 meV when stretched, so dE/d ln V is −2.03 eV and dE/dP is 17.5 meV per GPa.", "The gap stays direct, so the least direct gap has nearly the same slope."]}, "run_times": {"this_property": ["r²SCAN relaxation in a fixed cell, 5 runs (10 atoms, 432 k-points): from 6 s (1 step) to 11 s (4 steps) on 16 vCPUs (AMD EPYC), summing to 41 s.", "r²SCAN single point with band energies, 3 runs (10 atoms, bands at 50 k-points): from 6 s (81 k-points) to 7 s (98 k-points) on 4 vCPUs (AMD EPYC), summing to 20 s.", "Together these used 12 vCPU-minutes."]}}